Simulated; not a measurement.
{"formula": "Bi3CrSe6", "space_group": "P2_1/m", "property": "refractive index and optical absorption", "method": {"name": "r²SCAN+rVV10 by independent particles, moved to HSE06's gap, without excitons, local fields, phonons or spin–orbit coupling", "program": "dft", "known_error": "In our test on PbTe, whose gap spin–orbit coupling nearly closes, this method falsely made it a solar cell of 28% efficiency."}, "notes": ["In a magnet one shift for all transitions is crude, and those within an ion's own shell, which colour many such crystals, are missing. With Bi, spin–orbit coupling could lower the edge by anything from almost nothing to about 1.2 eV, and no value from this spectrum is corrected for that. If p, d or f levels of Bi form a band edge, spin–orbit coupling mixes them, which can brighten a weak or forbidden transition, though not one that parity forbids, and can shrink the spread between polarisations.", "Spin–orbit coupling, which is left out, may change the gap and this spectrum.", "HSE06 can open a false gap in a magnetic chalcogenide, pnictide or intermetallic compound of V, Cr, Fe, Co or Ni that is really a metal, or make a real gap far too wide: in one of our tests three times the measured one.", "The onsets share the error of HSE06's gap. In our tests on 44 magnetic insulators of 3d metals, HSE06 missed the measured gap, mostly an edge of absorption, by 0.7 eV on average, and was usually too wide.", "The remaining notes are on the crystal's structure and ground state.", "The ground state's band edges weren't searched for again with spin–orbit coupling, so its gap with that may be too wide. The ground state's two gaps alone don't show whether spin–orbit coupling has inverted the bands.", "Without spin–orbit coupling, the gap in r²SCAN+rVV10 of a compound of Pb, Bi or Po can be far wider than the real one, as it is in PbTe and Bi₂Te₃.", "With spin–orbit coupling a gap in r²SCAN+rVV10 is usually too narrow, unless the bands are inverted, so it needn't be nearer the real one than the gap without.", "r²SCAN+rVV10 can choose the wrong magnetic order, or give one to a crystal that really has none."], "caution": "Some of these results are doubtful; see the notes after them.", "values": {"refractive_index_at_long_wavelengths": 3.7, "electronic_permittivity": 13.7, "refractive_index_at_589_nm": 4.47, "refractive_index_at_589_nm_by_polarisation": {"at 31° from a": 4.24, "at 16° from c": 4.57, "along b": 4.61}, "birefringence_at_long_wavelengths": 0.269, "birefringence_at_589_nm": 0.377, "abbe_number": null, "onset_of_direct_absorption_at_1_per_μm_eV": 1.3, "onset_above_band_gap_eV": 0.52, "onset_of_direct_absorption_at_10_per_μm_eV": 1.72, "direct_absorption_at_589_nm_per_μm": 24, "efficiency_of_an_ideal_solar_cell_0.5_μm_thick_by_direct_absorption_percent": 16.6}, "structure": {"cell": {"a": 10.077, "b": 3.984, "c": 14.087, "beta": 104.81}, "sites": [["Bi", "2e", 0.1132, 0.25, 0.1313], ["Bi", "2e", 0.3436, 0.25, 0.8986], ["Bi", "2e", 0.6464, 0.25, 0.4494], ["Cr", "2e", 0.0427, 0.25, 0.6171], ["Se", "2e", 0.114, 0.25, 0.4603], ["Se", "2e", 0.453, 0.25, 0.1024], ["Se", "2e", 0.5293, 0.25, 0.6384], ["Se", "2e", 0.7985, 0.25, 0.3046], ["Se", "2e", 0.8422, 0.25, 0.0332], ["Se", "2e", 0.8951, 0.25, 0.7379]], "relaxed_in": "r²SCAN+rVV10", "starting_structure": "a calculated one from the Alexandria database"}, "ground_state": {"method": "r²SCAN+rVV10", "program": "dft", "energy_above_hull_meV_per_atom": 51, "magnetic_order": "antiferromagnetic", "kind_of_order_is_decided_in_this_method": false}, "notes_on_the_results": {"notes": ["Spin–orbit coupling takes much of r²SCAN+rVV10's gap, so this spectrum, which lacks it, may be far from the real one.", "Every transition is moved up by 0.23 eV, which makes the least direct gap 1.07 eV, as in HSE06. The band gap in HSE06 is 0.78 eV, and without phonons nothing is absorbed between the two.", "The transition across r²SCAN+rVV10's least direct gap is weak: its Kane energy 2|p|²/m is 0.07 eV, as a mean over polarisations. The first transition at that point whose mean Kane energy is 1 eV or more lies 0.89 eV higher.", "Some polarisation reaches 1 per μm at 1.27 eV, and at 1.44 eV all of them do, a spread of 0.17 eV. The first polarisation lies nearly perpendicular to the bc plane and the last at 28° from c, 65° apart.", "Up to 8 eV, the mean ε₂, smoothed by 0.1 eV, has a peak of 19 at 3.5 eV.", "Light of 589 nm lies above the direct gap, so the index there is the real part of a complex one, which we haven't tested and which can change fast with the wavelength. The mean index doesn't rise from 656 nm to 486, where it is 4.58 and 4.28, so it has no Abbe number.", "Sunlight (AM1.5G) offers 55.7 mA/cm² above the band gap of 0.78 eV, of which a film 500 nm thick on a mirror, with no reflection at its front, absorbs 37.0 by direct transitions. With only the radiative loss of a perfect absorber with that gap, a film's efficiency would be 16.6%.", "The remaining notes are on the crystal's structure and ground state.", "The magnetic order is undecided, since the lowest states are too close to rank with confidence.", "The gap depends on the order: in r²SCAN+rVV10 and on the same k-points, another state, with a net moment of 3.0 μB per formula unit, has a gap that is 0.09 eV narrower."]}, "run_times": {"this_property": ["HSE06 single point with band energies (40 atoms, 10 k-points, bands at 3 k-points, spin-polarised): 2.0 min on 32 vCPUs (AMD EPYC).", "PBEsol+U single point (40 atoms, 6 k-points, spin-polarised): 26 s on 4 vCPUs (AMD EPYC).", "HSE06 single point (40 atoms, 10 k-points, spin-polarised): 1.7 min on 32 vCPUs (AMD EPYC).", "r²SCAN+rVV10 single point with independent-particle optics (40 atoms, 36 k-points, 18-point k-mesh for the optics, 524 bands, k·p interpolation between the k-points, spin-polarised): 3.8 min on 16 vCPUs (AMD EPYC).", "r²SCAN+rVV10 single point with independent-particle optics (40 atoms, 36 k-points, 1 k-point for the optics, 81 empty bands, spin-polarised): 5.1 min on 16 vCPUs (AMD EPYC).", "Together these used 4.4 vCPU-hours."]}}